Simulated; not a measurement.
{"formula": "Np2MnIr3", "space_group": "R-3m", "property": "Mössbauer parameters", "of": {"nucleus": "193Ir"}, "method": {"name": "r²SCAN", "program": "dft", "known_error": "These runs use the DFT code's usual PAW data, as the ground state did."}, "notes": ["The hyperfine field rests on the calculated magnetic order, leaves out its orbital and dipolar parts, which can be as large, and isn't given as a value. It has hardly been tested at this nucleus, and may be several times off.", "Spin–orbit coupling is left out, which can move the gradients at and beside Np and Ir. In our tests it moved some heavy elements' by next to nothing, and Bi's in Bi₂Se₃ by over half.", "The gradients are those of the magnetic state, whose order, uneven filling of the orbitals or slight distortion can give a site a gradient or an asymmetry that the structure's symmetry forbids.", "The remaining notes are on the crystal's structure and ground state.", "A partly filled 5f shell has several states in r²SCAN, and a calculation can end in one that is up to 0.1 eV per atom above the lowest, with another gap and another ranking of the magnetic orders. In our tests, r²SCAN's volumes for metals with moments on uranium, plutonium or americium ran from 6% too small to 15% too large.", "The ground state's moments on neptunium are the spins alone, without the orbital moments that spin–orbit coupling brings. The real moments on neptunium, and their order, may be quite different, and in many such metals they vanish.", "DFT can miss strong correlation in the 5f bands of neptunium, so the real states at the Fermi level may be quite different.", "r²SCAN can give a metal moments that are too large, or that the real one lacks, and can choose the wrong order."], "caution": "The crystal's structure or ground state is in some doubt; see the notes after the results.", "values": {"sites": {"Ir": {"isomer_shift_mm_per_s": 1.26, "quadrupole_splitting_mm_per_s": -3.68, "Vzz_1e21_V_per_m2": -23.1, "asymmetry": 0.47, "Vzz_axis": "at 40° to its shortest bond (to Mn)", "contact_hyperfine_field_T": null}}}, "structure": {"cell": {"a": 5.5, "c": 12.344}, "sites": [["Np", "6c", 0, 0, 0.3746], ["Mn", "3a", 0, 0, 0], ["Ir", "9d", 0.5, 0, 0.5]], "relaxed_in": "r²SCAN", "starting_structure": "a guess, made by putting other elements into another crystal's structure, and relaxing or resizing it with learned potentials"}, "ground_state": {"method": "r²SCAN", "program": "dft", "energy_above_hull_meV_per_atom": 0, "magnetic_order": "ferrimagnetic"}, "notes_on_the_results": {"notes": ["The parameters are for atoms at rest. Velocities are for the γ ray of 73 keV. The splitting has the sign of eQVzz, for the ground level's tabulated quadrupole moment Q of +751 mb (Stone, IAEA, INDC(NDS)-0833, 2021).", "At Ir the calculation gives a contact hyperfine field of +2.9 T, counted as positive along the crystal's net spin moment.", "By Löwdin's projections in the DFT code, Ir's d orbitals hold 7.94 electrons, and dxy + dx²−y² − (dxz + dyz)/2 − dz² is +0.11, with z along the axis of Vzz. These counts move charge from anions to cations, so they compare only between sites with like neighbours, and to about 0.03 electron. A positive imbalance makes Vzz more positive, but uneven p orbitals, which aren't counted, often outweigh it.", "The isomer shift is against Ir metal, from the density at the nucleus by a straight line that is fitted to the measured shifts of 7 sites. So few sites make the known error itself unsure, and five of them are complex ions, which we calculated in salts of our own choice.", "The remaining notes are on the crystal's structure and ground state.", "Spin–orbit coupling takes the ground state's density of states at the Fermi level from 0.95 to 1.15 per eV per atom. So large a change may come from a sharp peak, and is then unreliable."]}, "run_times": {"this_property": ["r²SCAN single point with electric field gradients (6 atoms, 16×16×16 k-mesh, spin-polarised): 66 s on 16 vCPUs (Intel Xeon).", "r²SCAN single point with electric field gradients on a coarser k-mesh as a check (6 atoms, 12×12×12 k-mesh, spin-polarised): 3.7 min on 4 vCPUs (Intel Xeon).", "r²SCAN single point (6 atoms, 1,024 k-points, spin-polarised): 3.0 min on 4 vCPUs (Intel Xeon).", "Together these used 44 vCPU-minutes."]}}